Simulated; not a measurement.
{"formula": "Mg3SeO6", "space_group": "R-3", "property": "spin–orbit splittings at the band edges", "method": {"name": "r²SCAN with spin–orbit coupling", "program": "dft", "known_error": "In our tests on 11 semiconductors with no atom heavier than tellurium, r²SCAN's split-off energies were typically 5% under the measured ones (in Carrier and Wei, arXiv:cond-mat/0403409), while its gaps are usually too narrow, and its spin splittings have had only one test against measurement (Sakano et al., arXiv:1205.3005)."}, "notes": ["The bands, and so the gap, were made self-consistent with spin–orbit coupling, with no atom moved.", "The crystal has an inversion, which with time reversal keeps every level twofold, so no band's spins are split.", "Coordinates of k are in the reciprocal axes of the conventional cell.", "The remaining notes are on the crystal's structure and ground state.", "The gap in r²SCAN is typically 20 to 30% too narrow, by our tests."], "structure": {"cell": {"a": 8.381, "c": 10.038}, "sites": [["Mg", "18f", 0.0419, 0.2658, 0.2085], ["Se", "3a", 0, 0, 0], ["Se", "3b", 0, 0, 0.5], ["O", "18f", 0.0279, 0.1825, 0.8913], ["O", "18f", 0.0297, 0.1934, 0.4023]], "relaxed_in": "r²SCAN", "starting_structure": "a calculated one from the Alexandria database"}, "values": {"r²SCAN_gap_without_the_coupling_eV": 3.35, "r²SCAN_gap_with_the_coupling_eV": 3.35, "valence_top_at": "zone-boundary point k = (0.5, 0.5, 0)", "conduction_bottom_at": "Γ", "valence_spin_splitting_meV": 0, "valence_spin_splitting_coefficient_α_eV_Å": 0, "conduction_spin_splitting_meV": 0, "conduction_spin_splitting_coefficient_α_eV_Å": 0}, "ground_state": {"method": "r²SCAN", "program": "dft", "energy_above_hull_meV_per_atom": 14, "magnetic_order": "none"}, "notes_on_the_results": {"notes": ["Without the coupling, neither edge is a threefold level that lies clear of the other bands, so no split-off energy is given."]}, "run_times": {"this_property": ["r²SCAN+SOC single point with band energies (20 atoms, 54 k-points, with a search for the band edges over many further k-points): 14 s on 16 vCPUs (AMD EPYC)."]}}